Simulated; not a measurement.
{"material": "amorphous Be₀.₈Hf₀.₂O₁.₂ on GaN", "family": "amorphous insulators on GaN and silicon carbide", "design": {"channel": "GaN", "host": "Be", "guest": "Hf", "share": 0.2, "nitrogen": 0}, "what": "one periodic stack of amorphous Be₀.₈Hf₀.₂O₁.₂ and GaN(0001), with two interfaces", "formula": "Be52Ga120Hf13H18N120O87", "method": "Quenched from the melt with the learned potential PET-MAD, and partly relaxed in r²SCAN with the channel's inner planes held. The barriers use this stack's line-up, HSE06 edges for the channel, and dielectric-dependent PBE0 edges for the vibrating glass. The channel is two mirrored halves, whose backs are capped with hydrogen and face each other across a gap.", "check_against_measurements": {"summary": "Barriers for holes were compared with 18 photoemission values from three groups, mostly of simple oxides on GaN. A change of insulator within one group's values was 0.63 eV off, against 1.03 eV for predicting no change, but among the metal oxides alone it was hardly better than predicting no change. Barriers for electrons failed the same check (1.6 eV off, no better than no change), and oxynitrides, the interface's own dipole and the other properties are unchecked.", "properties": {"barrier for holes": {"bar": "missed, with an error in a change of 0.63 eV, where 0.5 was allowed and predicting no change gives 1.03", "least_change_taken_as_resolved": "0.65 eV"}}, "failed": {"barrier for electrons": "an error in a change of 1.63 eV, against a bar of 0.50 and 1.60 for predicting no change"}}, "known_limit": "Against 12 measured cases on GaN and SiC, ten of this method's conduction edges were within about 0.8 eV, as often high as low. MgO's was about 3 eV too low, and that of an oxide of Al and Ti 1.5 eV too high. So a change in the barrier for electrons between insulators was no better than predicting none.", "caveats": ["By our own rule, a cell is partly crystallised if its cations' strongest Bragg peak is over half a perfect crystal's. Glassy ones have 0.15 to 0.4 of it, and some lie between.", "The hybrid's gaps of these glasses can miss those of real films by about 2 eV either way. Silica's is 9.9 eV against a measured 8.9 (Afanas'ev and Stesmans, 2000), and MgO's barriers on GaN are 2.3 eV for holes and 0.1 for electrons, against a measured 1.2 and 2.8 (Supardan and colleagues, 2019)."], "quench_ps": 14.1, "partly_crystallised": false, "strongest_bragg_peak_of_the_cations": 0.111, "barriers_ev": {"electrons": 2.497, "holes": 1.764}, "r2scan_gap_at_one_k_point_ev": 2.379, "largest_force_left_ev_angstrom": 0.096, "structure_from_learned_potential": {"lattice_angstrom": [[9.567, 5.524, 0.0], [-9.567, 5.524, 0.0], [0.0, 0.0, 45.502]], "sites_fractional": [["Ga", 0.9946, 0.4984, 0.617], ["Ga", 0.1633, 0.8402, 0.6152], ["Ga", 0.9954, 0.0017, 0.6181], ["Ga", 0.1632, 0.332, 0.617], ["Ga", 0.3248, 0.6623, 0.6165], ["Ga", 0.3435, 0.1687, 0.6158], ["Ga", 0.5041, 0.4985, 0.616], ["Ga", 0.6595, 0.8283, 0.6137], ["Ga", 0.4991, 0.9967, 0.6143], ["Ga", 0.6689, 0.3345, 0.6162], ["Ga", 0.8327, 0.6724, 0.618], ["Ga", 0.8277, 0.1677, 0.6159], ["N", 0.1609, 0.6686, 0.6033], ["N", 0.3334, 0.9996, 0.6016], ["N", 0.1697, 0.1659, 0.6046], ["N", 0.333, 0.4975, 0.6035], ["N", 0.4917, 0.8265, 0.6012], ["N", 0.5028, 0.3327, 0.6011], ["N", 0.6672, 0.6647, 0.6014], ["N", 0.8291, 0.9998, 0.6027], ["N", 0.664, 0.1669, 0.6012], ["N", 0.8329, 0.5055, 0.6032], ["N", 0.9953, 0.8376, 0.6018], ["N", 0.9979, 0.3331, 0.602], ["Ga", 0.1657, 0.6668, 0.5599], ["Ga", 0.3333, 0.0001, 0.559], ["Ga", 0.167, 0.1663, 0.5604], ["Ga", 0.3336, 0.4995, 0.56], ["Ga", 0.4986, 0.8321, 0.5588], ["Ga", 0.5006, 0.3332, 0.559], ["Ga", 0.6673, 0.6658, 0.5591], ["Ga", 0.8334, 0.0003, 0.5596], ["Ga", 0.6668, 0.1672, 0.559], ["Ga", 0.8334, 0.5013, 0.56], ["Ga", 0.9985, 0.8336, 0.5595], ["Ga", 0.9997, 0.3334, 0.5595], ["N", 0.0, 0.5, 0.5455], ["N", 0.1667, 0.8333, 0.5455], ["N", 0.0, 0.0, 0.5455], ["N", 0.1667, 0.3333, 0.5455], ["N", 0.3333, 0.6667, 0.5455], ["N", 0.3333, 0.1667, 0.5455], ["N", 0.5, 0.5, 0.5455], ["N", 0.6667, 0.8333, 0.5455], ["N", 0.5, 0.0, 0.5455], ["N", 0.6667, 0.3333, 0.5455], ["N", 0.8333, 0.6667, 0.5455], ["N", 0.8333, 0.1667, 0.5455], ["Ga", 0.0, 0.5, 0.5025], ["Ga", 0.1667, 0.8333, 0.5025], ["Ga", 0.0, 0.0, 0.5025], ["Ga", 0.1667, 0.3333, 0.5025], ["Ga", 0.3333, 0.6667, 0.5025], ["Ga", 0.3333, 0.1667, 0.5025], ["Ga", 0.5, 0.5, 0.5025], ["Ga", 0.6667, 0.8333, 0.5025], ["Ga", 0.5, 0.0, 0.5025], ["Ga", 0.6667, 0.3333, 0.5025], ["Ga", 0.8333, 0.6667, 0.5025], ["Ga", 0.8333, 0.1667, 0.5025], ["N", 0.1667, 0.6667, 0.4884], ["N", 0.3333, 1.0, 0.4884], ["N", 0.1667, 0.1667, 0.4884], ["N", 0.3333, 0.5, 0.4884], ["N", 0.5, 0.8333, 0.4884], ["N", 0.5, 0.3333, 0.4884], ["N", 0.6667, 0.6667, 0.4884], ["N", 0.8333, 1.0, 0.4884], ["N", 0.6667, 0.1667, 0.4884], ["N", 0.8333, 0.5, 0.4884], ["N", 0.0, 0.8333, 0.4884], ["N", 1.0, 0.3333, 0.4884], ["Ga", 0.1667, 0.6667, 0.4454], ["Ga", 0.3333, 1.0, 0.4454], ["Ga", 0.1667, 0.1667, 0.4454], ["Ga", 0.3333, 0.5, 0.4454], ["Ga", 0.5, 0.8333, 0.4454], ["Ga", 0.5, 0.3333, 0.4454], ["Ga", 0.6667, 0.6667, 0.4454], ["Ga", 0.8333, 1.0, 0.4454], ["Ga", 0.6667, 0.1667, 0.4454], ["Ga", 0.8333, 0.5, 0.4454], ["Ga", 0.0, 0.8333, 0.4454], ["Ga", 1.0, 0.3333, 0.4454], ["N", 0.0, 0.5, 0.4313], ["N", 0.1667, 0.8333, 0.4313], ["N", 0.0, 0.0, 0.4313], ["N", 0.1667, 0.3333, 0.4313], ["N", 0.3333, 0.6667, 0.4313], ["N", 0.3333, 0.1667, 0.4313], ["N", 0.5, 0.5, 0.4313], ["N", 0.6667, 0.8333, 0.4313], ["N", 0.5, 0.0, 0.4313], ["N", 0.6667, 0.3333, 0.4313], ["N", 0.8333, 0.6667, 0.4313], ["N", 0.8333, 0.1667, 0.4313], ["Ga", 0.0, 0.5, 0.3883], ["Ga", 0.1667, 0.8333, 0.3883], ["Ga", 0.0, 0.0, 0.3883], ["Ga", 0.1667, 0.3333, 0.3883], ["Ga", 0.3333, 0.6667, 0.3883], ["Ga", 0.3333, 0.1667, 0.3883], ["Ga", 0.5, 0.5, 0.3883], ["Ga", 0.6667, 0.8333, 0.3883], ["Ga", 0.5, 0.0, 0.3883], ["Ga", 0.6667, 0.3333, 0.3883], ["Ga", 0.8333, 0.6667, 0.3883], ["Ga", 0.8333, 0.1667, 0.3883], ["N", 0.1667, 0.6667, 0.3742], ["N", 0.3333, 1.0, 0.3742], ["N", 0.1667, 0.1667, 0.3742], ["N", 0.3333, 0.5, 0.3742], ["N", 0.5, 0.8333, 0.3742], ["N", 0.5, 0.3333, 0.3742], ["N", 0.6667, 0.6667, 0.3742], ["N", 0.8333, 1.0, 0.3742], ["N", 0.6667, 0.1667, 0.3742], ["N", 0.8333, 0.5, 0.3742], ["N", 0.0, 0.8333, 0.3742], ["N", 1.0, 0.3333, 0.3742], ["H", 0.3333, 1.0, 0.3518], ["H", 0.1667, 0.1667, 0.3518], ["H", 0.3333, 0.5, 0.3518], ["H", 0.5, 0.8333, 0.3518], ["H", 0.6667, 0.6667, 0.3518], ["H", 0.6667, 0.1667, 0.3518], ["H", 0.8333, 0.5, 0.3518], ["H", 0.0, 0.8333, 0.3518], ["H", 1.0, 0.3333, 0.3518], ["Ga", 0.0144, 0.5066, 0.9957], ["Ga", 0.1713, 0.8314, 0.0031], ["Ga", 0.0048, 0.0005, 0.9996], ["Ga", 0.1789, 0.3315, 0.998], ["Ga", 0.3401, 0.6676, 0.0042], ["Ga", 0.3323, 0.1592, 0.0013], ["Ga", 0.5049, 0.5047, 0.0002], ["Ga", 0.6677, 0.8345, 0.9993], ["Ga", 0.5046, 0.9969, 0.0033], ["Ga", 0.6646, 0.3285, 0.9989], ["Ga", 0.8351, 0.6733, 0.9966], ["Ga", 0.8375, 0.1703, 0.9989], ["N", 0.1683, 0.664, 0.016], ["N", 0.3387, 0.9995, 0.0158], ["N", 0.1689, 0.1634, 0.0147], ["N", 0.336, 0.4972, 0.0146], ["N", 0.5077, 0.8341, 0.0169], ["N", 0.4993, 0.3323, 0.0129], ["N", 0.6709, 0.6693, 0.0144], ["N", 0.8376, 0.0025, 0.0125], ["N", 0.6731, 0.1695, 0.0153], ["N", 0.8378, 0.5015, 0.0091], ["N", 0.002, 0.8331, 0.0136], ["N", 0.0096, 0.336, 0.0109], ["Ga", 0.166, 0.6655, 0.0578], ["Ga", 0.3342, 0.0002, 0.0581], ["Ga", 0.1666, 0.1664, 0.0572], ["Ga", 0.3335, 0.4987, 0.0573], ["Ga", 0.5017, 0.8335, 0.0585], ["Ga", 0.5002, 0.3335, 0.0565], ["Ga", 0.6675, 0.6674, 0.0567], ["Ga", 0.8334, 0.0002, 0.0563], ["Ga", 0.6681, 0.1676, 0.0574], ["Ga", 0.8347, 0.5009, 0.055], ["Ga", 0.9992, 0.833, 0.0567], ["Ga", 0.0019, 0.3345, 0.0555], ["N", 0.0, 0.5, 0.0711], ["N", 0.1667, 0.8333, 0.0711], ["N", 0.0, 0.0, 0.0711], ["N", 0.1667, 0.3333, 0.0711], ["N", 0.3333, 0.6667, 0.0711], ["N", 0.3333, 0.1667, 0.0711], ["N", 0.5, 0.5, 0.0711], ["N", 0.6667, 0.8333, 0.0711], ["N", 0.5, 0.0, 0.0711], ["N", 0.6667, 0.3333, 0.0711], ["N", 0.8333, 0.6667, 0.0711], ["N", 0.8333, 0.1667, 0.0711], ["Ga", 0.0, 0.5, 0.1142], ["Ga", 0.1667, 0.8333, 0.1142], ["Ga", 0.0, 0.0, 0.1142], ["Ga", 0.1667, 0.3333, 0.1142], ["Ga", 0.3333, 0.6667, 0.1142], ["Ga", 0.3333, 0.1667, 0.1142], ["Ga", 0.5, 0.5, 0.1142], ["Ga", 0.6667, 0.8333, 0.1142], ["Ga", 0.5, 0.0, 0.1142], ["Ga", 0.6667, 0.3333, 0.1142], ["Ga", 0.8333, 0.6667, 0.1142], ["Ga", 0.8333, 0.1667, 0.1142], ["N", 0.1667, 0.6667, 0.1282], ["N", 0.3333, 1.0, 0.1282], ["N", 0.1667, 0.1667, 0.1282], ["N", 0.3333, 0.5, 0.1282], ["N", 0.5, 0.8333, 0.1282], ["N", 0.5, 0.3333, 0.1282], ["N", 0.6667, 0.6667, 0.1282], ["N", 0.8333, 1.0, 0.1282], ["N", 0.6667, 0.1667, 0.1282], ["N", 0.8333, 0.5, 0.1282], ["N", 0.0, 0.8333, 0.1282], ["N", 1.0, 0.3333, 0.1282], ["Ga", 0.1667, 0.6667, 0.1712], ["Ga", 0.3333, 1.0, 0.1712], ["Ga", 0.1667, 0.1667, 0.1712], ["Ga", 0.3333, 0.5, 0.1712], ["Ga", 0.5, 0.8333, 0.1712], ["Ga", 0.5, 0.3333, 0.1712], ["Ga", 0.6667, 0.6667, 0.1712], ["Ga", 0.8333, 1.0, 0.1712], ["Ga", 0.6667, 0.1667, 0.1712], ["Ga", 0.8333, 0.5, 0.1712], ["Ga", 0.0, 0.8333, 0.1712], ["Ga", 1.0, 0.3333, 0.1712], ["N", 0.0, 0.5, 0.1853], ["N", 0.1667, 0.8333, 0.1853], ["N", 0.0, 0.0, 0.1853], ["N", 0.1667, 0.3333, 0.1853], ["N", 0.3333, 0.6667, 0.1853], ["N", 0.3333, 0.1667, 0.1853], ["N", 0.5, 0.5, 0.1853], ["N", 0.6667, 0.8333, 0.1853], ["N", 0.5, 0.0, 0.1853], ["N", 0.6667, 0.3333, 0.1853], ["N", 0.8333, 0.6667, 0.1853], ["N", 0.8333, 0.1667, 0.1853], ["Ga", 0.0, 0.5, 0.2283], ["Ga", 0.1667, 0.8333, 0.2283], ["Ga", 0.0, 0.0, 0.2283], ["Ga", 0.1667, 0.3333, 0.2283], ["Ga", 0.3333, 0.6667, 0.2283], ["Ga", 0.3333, 0.1667, 0.2283], ["Ga", 0.5, 0.5, 0.2283], ["Ga", 0.6667, 0.8333, 0.2283], ["Ga", 0.5, 0.0, 0.2283], ["Ga", 0.6667, 0.3333, 0.2283], ["Ga", 0.8333, 0.6667, 0.2283], ["Ga", 0.8333, 0.1667, 0.2283], ["N", 0.1667, 0.6667, 0.2424], ["N", 0.3333, 1.0, 0.2424], ["N", 0.1667, 0.1667, 0.2424], ["N", 0.3333, 0.5, 0.2424], ["N", 0.5, 0.8333, 0.2424], ["N", 0.5, 0.3333, 0.2424], ["N", 0.6667, 0.6667, 0.2424], ["N", 0.8333, 1.0, 0.2424], ["N", 0.6667, 0.1667, 0.2424], ["N", 0.8333, 0.5, 0.2424], ["N", 0.0, 0.8333, 0.2424], ["N", 1.0, 0.3333, 0.2424], ["H", 0.3333, 1.0, 0.2648], ["H", 0.1667, 0.1667, 0.2648], ["H", 0.3333, 0.5, 0.2648], ["H", 0.5, 0.8333, 0.2648], ["H", 0.6667, 0.6667, 0.2648], ["H", 0.6667, 0.1667, 0.2648], ["H", 0.8333, 0.5, 0.2648], ["H", 0.0, 0.8333, 0.2648], ["H", 1.0, 0.3333, 0.2648], ["O", 0.6199, 0.9634, 0.8718], ["O", 0.8359, 0.0532, 0.912], ["Be", 0.1893, 0.3937, 0.7785], ["O", 0.5341, 0.4682, 0.6541], ["Be", 0.8252, 0.3575, 0.6717], ["Be", 0.7786, 0.0384, 0.8787], ["Be", 0.2131, 0.3661, 0.687], ["Be", 0.7534, 0.1135, 0.7786], ["O", 0.5781, 0.0966, 0.6992], ["O", 0.8886, 0.1073, 0.8542], ["O", 0.1096, 0.2755, 0.7549], ["Hf", 0.2922, 0.0857, 0.8284], ["O", 0.3786, 0.5018, 0.6939], ["O", 0.2328, 0.3054, 0.9601], ["O", 0.3064, 0.9411, 0.8029], ["Be", 0.5786, 0.3443, 0.7316], ["O", 0.3495, 0.8467, 0.8725], ["Be", 0.282, 0.5083, 0.8885], ["O", 0.508, 0.9879, 0.6541], ["Hf", 0.6581, 0.2603, 0.8173], ["Hf", 0.9648, 0.1706, 0.8168], ["Be", 0.2759, 0.8629, 0.7722], ["O", 0.3273, 0.0069, 0.6995], ["O", 0.9454, 0.1634, 0.7035], ["Be", 0.9606, 0.1694, 0.6696], ["O", 0.8264, 0.9117, 0.7277], ["O", 0.9139, 0.559, 0.897], ["O", 0.1331, 0.4468, 0.7019], ["Be", 0.3672, 0.946, 0.9041], ["O", 0.9299, 0.8361, 0.7971], ["O", 0.5945, 0.0723, 0.7907], ["O", 0.8638, 0.7243, 0.6586], ["O", 0.1678, 0.1849, 0.9118], ["O", 0.6571, 0.8254, 0.9579], ["Be", 0.1561, 0.1619, 0.7519], ["O", 0.4993, 0.1076, 0.8976], ["Be", 0.4747, 0.8402, 0.9501], ["Be", 0.8049, 0.044, 0.7186], ["Be", 0.3346, 0.7269, 0.8972], ["O", 0.1943, 0.8295, 0.9635], ["O", 0.2278, 0.9482, 0.9123], ["O", 0.0317, 0.8749, 0.7022], ["O", 0.3358, 0.2243, 0.8634], ["Hf", 0.3732, 0.4064, 0.7338], ["Be", 0.1802, 0.1496, 0.9454], ["Be", 0.0866, 0.4835, 0.9287], ["Be", 0.0502, 0.9797, 0.7885], ["O", 0.0792, 0.0024, 0.755], ["O", 0.9527, 0.8525, 0.8981], ["Be", 0.2486, 0.4199, 0.8356], ["O", 0.3913, 0.5241, 0.8257], ["Be", 0.1165, 0.9278, 0.8901], ["Hf", 0.8075, 0.6446, 0.8856], ["Be", 0.238, 0.9582, 0.9455], ["O", 0.1755, 0.5795, 0.9002], ["Hf", 0.5196, 0.2985, 0.8835], ["O", 0.68, 0.3346, 0.657], ["Be", 0.126, 0.4934, 0.6693], ["O", 0.1256, 0.0983, 0.811], ["O", 0.8093, 0.665, 0.7596], ["O", 0.3819, 0.8312, 0.9232], ["Be", 0.6564, 0.0529, 0.6739], ["Be", 0.4267, 0.9606, 0.7156], ["Be", 0.5416, 0.3376, 0.6678], ["O", 0.3269, 0.4616, 0.9165], ["Be", 0.5381, 0.5157, 0.6863], ["O", 0.3921, 0.1754, 0.6572], ["O", 0.3374, 0.5044, 0.7661], ["O", 0.2891, 0.6288, 0.6571], ["O", 0.4343, 0.6714, 0.881], ["Be", 0.5422, 0.6212, 0.892], ["O", 0.3174, 0.2315, 0.7573], ["Hf", 0.4552, 0.6747, 0.799], ["Be", 0.4204, 0.802, 0.7485], ["Be", 0.1789, 0.3254, 0.9269], ["O", 0.8073, 0.1814, 0.9585], ["O", 0.9959, 0.6247, 0.7986], ["O", 0.1039, 0.7841, 0.7569], ["O", 0.4694, 0.2471, 0.8052], ["O", 0.8169, 0.1715, 0.6566], ["Be", 0.9821, 0.6553, 0.8315], ["Hf", 0.4674, 0.7165, 0.6833], ["O", 0.8438, 0.2575, 0.8024], ["O", 0.1464, 0.8888, 0.6535], ["O", 0.6828, 0.3419, 0.8564], ["O", 0.5542, 0.4336, 0.7574], ["Hf", 0.977, 0.3295, 0.7286], ["O", 0.2101, 0.3751, 0.8674], ["Be", 0.1177, 0.6404, 0.7692], ["Be", 0.5277, 0.0911, 0.7623], ["Be", 0.4076, 0.4223, 0.9389], ["O", 0.2865, 0.7181, 0.7722], ["Be", 0.709, 0.5176, 0.7702], ["O", 0.3577, 0.7038, 0.9655], ["O", 0.8202, 0.3384, 0.7063], ["O", 0.9825, 0.0295, 0.6592], ["Be", 0.6503, 0.1394, 0.9561], ["O", 0.4941, 0.0806, 0.8403], ["O", 0.7722, 0.1387, 0.743], ["Be", 0.9092, 0.4635, 0.7863], ["O", 0.5229, 0.5318, 0.96], ["O", 0.5924, 0.5151, 0.8796], ["Be", 0.6891, 0.2036, 0.722], ["O", 0.6223, 0.6676, 0.7005], ["O", 0.0373, 0.3283, 0.9262], ["O", 0.7508, 0.4274, 0.7888], ["O", 0.8302, 0.0214, 0.7874], ["O", 0.8122, 0.717, 0.9581], ["Be", 0.4639, 0.9639, 0.8145], ["O", 0.0851, 0.5584, 0.957], ["O", 0.0248, 0.0214, 0.958], ["Hf", 0.7563, 0.829, 0.7671], ["O", 0.2309, 0.2418, 0.7033], ["O", 0.6818, 0.7142, 0.9116], ["O", 0.6055, 0.252, 0.9609], ["Be", 0.2131, 0.8154, 0.8568], ["Hf", 0.7933, 0.8398, 0.6855], ["Be", 0.8035, 0.7385, 0.8186], ["O", 0.6266, 0.7815, 0.6525], ["O", 0.015, 0.4783, 0.7611], ["O", 0.1238, 0.3221, 0.6571], ["O", 0.5925, 0.2292, 0.7451], ["Be", 0.8992, 0.1934, 0.9312], ["O", 0.1363, 0.3614, 0.8104], ["Be", 0.0703, 0.8792, 0.7363], ["O", 0.8535, 0.6735, 0.8423], ["O", 0.4668, 0.3251, 0.9244], ["O", 0.4101, 0.9541, 0.7503], ["Be", 0.6484, 0.6727, 0.9489], ["Be", 0.0539, 0.5906, 0.8835], ["Be", 0.449, 0.297, 0.7764], ["O", 0.3099, 0.115, 0.959], ["O", 0.409, 0.8036, 0.7129], ["O", 0.5581, 0.7908, 0.7603], ["Be", 0.9574, 0.7229, 0.7775], ["O", 0.982, 0.4761, 0.6576], ["O", 0.1709, 0.9319, 0.8572], ["Be", 0.4665, 0.2233, 0.9466], ["Be", 0.2296, 0.2583, 0.8823], ["Be", 0.5351, 0.0411, 0.8708], ["O", 0.5353, 0.991, 0.9636], ["Hf", 0.2016, 0.062, 0.683], ["Be", 0.228, 0.7118, 0.9537], ["O", 0.663, 0.7157, 0.8058], ["O", 0.6939, 0.9526, 0.6917], ["Hf", 0.8556, 0.8991, 0.9314], ["O", 0.532, 0.3806, 0.7031], ["Be", 0.4858, 0.8211, 0.8602], ["Be", 0.0131, 0.7984, 0.6715], ["O", 0.0918, 0.6653, 0.8533], ["O", 0.4675, 0.826, 0.8246], ["Be", 0.4583, 0.0736, 0.6749]]}, "structure_after_r2scan": {"lattice_angstrom": [[9.567, 5.524, 0.0], [-9.567, 5.524, 0.0], [0.0, 0.0, 45.502]], "sites_fractional": [["Ga", 0.9935, 0.4979, 0.6173], ["Ga", 0.1619, 0.8401, 0.6155], ["Ga", 0.9922, 0.9988, 0.6182], ["Ga", 0.1605, 0.3277, 0.6182], ["Ga", 0.3226, 0.6618, 0.6171], ["Ga", 0.3413, 0.1678, 0.616], ["Ga", 0.5019, 0.4979, 0.6161], ["Ga", 0.6583, 0.827, 0.6138], ["Ga", 0.4975, 0.9955, 0.6147], ["Ga", 0.6677, 0.334, 0.6163], ["Ga", 0.8311, 0.6707, 0.6183], ["Ga", 0.8253, 0.1645, 0.6162], ["N", 0.1595, 0.6682, 0.6036], ["N", 0.3324, 0.9993, 0.6018], ["N", 0.1672, 0.163, 0.6045], ["N", 0.3297, 0.4961, 0.6043], ["N", 0.4901, 0.8253, 0.6016], ["N", 0.5014, 0.3321, 0.6013], ["N", 0.6659, 0.6634, 0.6016], ["N", 0.8274, 0.9977, 0.6024], ["N", 0.6624, 0.1661, 0.6015], ["N", 0.8319, 0.5042, 0.6033], ["N", 0.9934, 0.8354, 0.602], ["N", 0.9967, 0.3323, 0.6028], ["Ga", 0.1655, 0.6669, 0.56], ["Ga", 0.3333, 0.0001, 0.5592], ["Ga", 0.1666, 0.1659, 0.5605], ["Ga", 0.3329, 0.4993, 0.5604], ["Ga", 0.4983, 0.832, 0.5591], ["Ga", 0.5005, 0.3331, 0.5591], ["Ga", 0.6674, 0.6658, 0.5593], ["Ga", 0.8333, 0.0001, 0.5596], ["Ga", 0.6665, 0.1671, 0.5592], ["Ga", 0.8333, 0.5013, 0.5601], ["Ga", 0.9982, 0.8335, 0.5596], ["Ga", 0.9997, 0.3333, 0.56], ["N", 0.0, 0.5, 0.5455], ["N", 0.1667, 0.8333, 0.5455], ["N", 0.0, 0.0, 0.5455], ["N", 0.1667, 0.3333, 0.5455], ["N", 0.3333, 0.6667, 0.5455], ["N", 0.3333, 0.1667, 0.5455], ["N", 0.5, 0.5, 0.5455], ["N", 0.6667, 0.8333, 0.5455], ["N", 0.5, 0.0, 0.5455], ["N", 0.6667, 0.3333, 0.5455], ["N", 0.8333, 0.6667, 0.5455], ["N", 0.8333, 0.1667, 0.5455], ["Ga", 0.0, 0.5, 0.5025], ["Ga", 0.1667, 0.8333, 0.5025], ["Ga", 0.0, 0.0, 0.5025], ["Ga", 0.1667, 0.3333, 0.5025], ["Ga", 0.3333, 0.6667, 0.5025], ["Ga", 0.3333, 0.1667, 0.5025], ["Ga", 0.5, 0.5, 0.5025], ["Ga", 0.6667, 0.8333, 0.5025], ["Ga", 0.5, 0.0, 0.5025], ["Ga", 0.6667, 0.3333, 0.5025], ["Ga", 0.8333, 0.6667, 0.5025], ["Ga", 0.8333, 0.1667, 0.5025], ["N", 0.1667, 0.6667, 0.4884], ["N", 0.3333, 1.0, 0.4884], ["N", 0.1667, 0.1667, 0.4884], ["N", 0.3333, 0.5, 0.4884], ["N", 0.5, 0.8333, 0.4884], ["N", 0.5, 0.3333, 0.4884], ["N", 0.6667, 0.6667, 0.4884], ["N", 0.8333, 1.0, 0.4884], ["N", 0.6667, 0.1667, 0.4884], ["N", 0.8333, 0.5, 0.4884], ["N", 0.0, 0.8333, 0.4884], ["N", 1.0, 0.3333, 0.4884], ["Ga", 0.1667, 0.6667, 0.4454], ["Ga", 0.3333, 1.0, 0.4454], ["Ga", 0.1667, 0.1667, 0.4454], ["Ga", 0.3333, 0.5, 0.4454], ["Ga", 0.5, 0.8333, 0.4454], ["Ga", 0.5, 0.3333, 0.4454], ["Ga", 0.6667, 0.6667, 0.4454], ["Ga", 0.8333, 1.0, 0.4454], ["Ga", 0.6667, 0.1667, 0.4454], ["Ga", 0.8333, 0.5, 0.4454], ["Ga", 0.0, 0.8333, 0.4454], ["Ga", 1.0, 0.3333, 0.4454], ["N", 0.0, 0.5, 0.4313], ["N", 0.1667, 0.8333, 0.4313], ["N", 0.0, 0.0, 0.4313], ["N", 0.1667, 0.3333, 0.4313], ["N", 0.3333, 0.6667, 0.4313], ["N", 0.3333, 0.1667, 0.4313], ["N", 0.5, 0.5, 0.4313], ["N", 0.6667, 0.8333, 0.4313], ["N", 0.5, 0.0, 0.4313], ["N", 0.6667, 0.3333, 0.4313], ["N", 0.8333, 0.6667, 0.4313], ["N", 0.8333, 0.1667, 0.4313], ["Ga", 0.0, 0.5, 0.3883], ["Ga", 0.1667, 0.8333, 0.3883], ["Ga", 0.0, 0.0, 0.3883], ["Ga", 0.1667, 0.3333, 0.3883], ["Ga", 0.3333, 0.6667, 0.3883], ["Ga", 0.3333, 0.1667, 0.3883], ["Ga", 0.5, 0.5, 0.3883], ["Ga", 0.6667, 0.8333, 0.3883], ["Ga", 0.5, 0.0, 0.3883], ["Ga", 0.6667, 0.3333, 0.3883], ["Ga", 0.8333, 0.6667, 0.3883], ["Ga", 0.8333, 0.1667, 0.3883], ["N", 0.1667, 0.6667, 0.3742], ["N", 0.3333, 1.0, 0.3742], ["N", 0.1667, 0.1667, 0.3742], ["N", 0.3333, 0.5, 0.3742], ["N", 0.5, 0.8333, 0.3742], ["N", 0.5, 0.3333, 0.3742], ["N", 0.6667, 0.6667, 0.3742], ["N", 0.8333, 1.0, 0.3742], ["N", 0.6667, 0.1667, 0.3742], ["N", 0.8333, 0.5, 0.3742], ["N", 0.0, 0.8333, 0.3742], ["N", 1.0, 0.3333, 0.3742], ["H", 0.3333, 1.0, 0.3518], ["H", 0.1667, 0.1667, 0.3518], ["H", 0.3333, 0.5, 0.3518], ["H", 0.5, 0.8333, 0.3518], ["H", 0.6667, 0.6667, 0.3518], ["H", 0.6667, 0.1667, 0.3518], ["H", 0.8333, 0.5, 0.3518], ["H", 0.0, 0.8333, 0.3518], ["H", 1.0, 0.3333, 0.3518], ["Ga", 0.0128, 0.5084, 0.9959], ["Ga", 0.1694, 0.8333, 0.0034], ["Ga", 0.0042, 0.0026, 0.9999], ["Ga", 0.1774, 0.3329, 0.9986], ["Ga", 0.3389, 0.6697, 0.004], ["Ga", 0.3318, 0.161, 0.001], ["Ga", 0.5044, 0.507, 0.0002], ["Ga", 0.6697, 0.8367, 1.0], ["Ga", 0.5042, 0.9983, 0.0034], ["Ga", 0.6632, 0.3301, 0.9988], ["Ga", 0.8349, 0.6741, 0.9961], ["Ga", 0.8368, 0.1725, 0.9992], ["N", 0.1677, 0.6662, 0.016], ["N", 0.3384, 0.0012, 0.0157], ["N", 0.1691, 0.165, 0.0148], ["N", 0.3357, 0.4998, 0.0146], ["N", 0.5077, 0.8353, 0.0167], ["N", 0.4985, 0.3341, 0.0129], ["N", 0.6713, 0.6703, 0.0146], ["N", 0.8384, 0.0058, 0.013], ["N", 0.6718, 0.1708, 0.0152], ["N", 0.8367, 0.5022, 0.0093], ["N", 0.0005, 0.8346, 0.0137], ["N", 0.0089, 0.3382, 0.0111], ["Ga", 0.1659, 0.6657, 0.0578], ["Ga", 0.3341, 0.0005, 0.058], ["Ga", 0.1666, 0.1664, 0.0573], ["Ga", 0.3335, 0.4992, 0.0572], ["Ga", 0.5017, 0.8336, 0.0584], ["Ga", 0.4999, 0.3337, 0.0565], ["Ga", 0.6677, 0.6674, 0.0568], ["Ga", 0.8337, 0.0008, 0.0564], ["Ga", 0.6679, 0.1677, 0.0574], ["Ga", 0.8345, 0.5011, 0.0549], ["Ga", 0.9986, 0.833, 0.0567], ["Ga", 0.0018, 0.3348, 0.0555], ["N", 0.0, 0.5, 0.0711], ["N", 0.1667, 0.8333, 0.0711], ["N", 0.0, 0.0, 0.0711], ["N", 0.1667, 0.3333, 0.0711], ["N", 0.3333, 0.6667, 0.0711], ["N", 0.3333, 0.1667, 0.0711], ["N", 0.5, 0.5, 0.0711], ["N", 0.6667, 0.8333, 0.0711], ["N", 0.5, 0.0, 0.0711], ["N", 0.6667, 0.3333, 0.0711], ["N", 0.8333, 0.6667, 0.0711], ["N", 0.8333, 0.1667, 0.0711], ["Ga", 0.0, 0.5, 0.1142], ["Ga", 0.1667, 0.8333, 0.1142], ["Ga", 0.0, 0.0, 0.1142], ["Ga", 0.1667, 0.3333, 0.1142], ["Ga", 0.3333, 0.6667, 0.1142], ["Ga", 0.3333, 0.1667, 0.1142], ["Ga", 0.5, 0.5, 0.1142], ["Ga", 0.6667, 0.8333, 0.1142], ["Ga", 0.5, 0.0, 0.1142], ["Ga", 0.6667, 0.3333, 0.1142], ["Ga", 0.8333, 0.6667, 0.1142], ["Ga", 0.8333, 0.1667, 0.1142], ["N", 0.1667, 0.6667, 0.1282], ["N", 0.3333, 1.0, 0.1282], ["N", 0.1667, 0.1667, 0.1282], ["N", 0.3333, 0.5, 0.1282], ["N", 0.5, 0.8333, 0.1282], ["N", 0.5, 0.3333, 0.1282], ["N", 0.6667, 0.6667, 0.1282], ["N", 0.8333, 1.0, 0.1282], ["N", 0.6667, 0.1667, 0.1282], ["N", 0.8333, 0.5, 0.1282], ["N", 0.0, 0.8333, 0.1282], ["N", 1.0, 0.3333, 0.1282], ["Ga", 0.1667, 0.6667, 0.1712], ["Ga", 0.3333, 1.0, 0.1712], ["Ga", 0.1667, 0.1667, 0.1712], ["Ga", 0.3333, 0.5, 0.1712], ["Ga", 0.5, 0.8333, 0.1712], ["Ga", 0.5, 0.3333, 0.1712], ["Ga", 0.6667, 0.6667, 0.1712], ["Ga", 0.8333, 1.0, 0.1712], ["Ga", 0.6667, 0.1667, 0.1712], ["Ga", 0.8333, 0.5, 0.1712], ["Ga", 0.0, 0.8333, 0.1712], ["Ga", 1.0, 0.3333, 0.1712], ["N", 0.0, 0.5, 0.1853], ["N", 0.1667, 0.8333, 0.1853], ["N", 0.0, 0.0, 0.1853], ["N", 0.1667, 0.3333, 0.1853], ["N", 0.3333, 0.6667, 0.1853], ["N", 0.3333, 0.1667, 0.1853], ["N", 0.5, 0.5, 0.1853], ["N", 0.6667, 0.8333, 0.1853], ["N", 0.5, 0.0, 0.1853], ["N", 0.6667, 0.3333, 0.1853], ["N", 0.8333, 0.6667, 0.1853], ["N", 0.8333, 0.1667, 0.1853], ["Ga", 0.0, 0.5, 0.2283], ["Ga", 0.1667, 0.8333, 0.2283], ["Ga", 0.0, 0.0, 0.2283], ["Ga", 0.1667, 0.3333, 0.2283], ["Ga", 0.3333, 0.6667, 0.2283], ["Ga", 0.3333, 0.1667, 0.2283], ["Ga", 0.5, 0.5, 0.2283], ["Ga", 0.6667, 0.8333, 0.2283], ["Ga", 0.5, 0.0, 0.2283], ["Ga", 0.6667, 0.3333, 0.2283], ["Ga", 0.8333, 0.6667, 0.2283], ["Ga", 0.8333, 0.1667, 0.2283], ["N", 0.1667, 0.6667, 0.2424], ["N", 0.3333, 1.0, 0.2424], ["N", 0.1667, 0.1667, 0.2424], ["N", 0.3333, 0.5, 0.2424], ["N", 0.5, 0.8333, 0.2424], ["N", 0.5, 0.3333, 0.2424], ["N", 0.6667, 0.6667, 0.2424], ["N", 0.8333, 1.0, 0.2424], ["N", 0.6667, 0.1667, 0.2424], ["N", 0.8333, 0.5, 0.2424], ["N", 0.0, 0.8333, 0.2424], ["N", 1.0, 0.3333, 0.2424], ["H", 0.3333, 1.0, 0.2648], ["H", 0.1667, 0.1667, 0.2648], ["H", 0.3333, 0.5, 0.2648], ["H", 0.5, 0.8333, 0.2648], ["H", 0.6667, 0.6667, 0.2648], ["H", 0.6667, 0.1667, 0.2648], ["H", 0.8333, 0.5, 0.2648], ["H", 0.0, 0.8333, 0.2648], ["H", 1.0, 0.3333, 0.2648], ["O", 0.6154, 0.9711, 0.873], ["O", 0.8338, 0.0575, 0.9123], ["Be", 0.1852, 0.3926, 0.7788], ["O", 0.5297, 0.4682, 0.6543], ["Be", 0.8239, 0.3793, 0.6735], ["Be", 0.7753, 0.0435, 0.8791], ["Be", 0.2031, 0.3636, 0.6873], ["Be", 0.749, 0.1167, 0.7791], ["O", 0.574, 0.0979, 0.6994], ["O", 0.8847, 0.1079, 0.8543], ["O", 0.0976, 0.2769, 0.7554], ["Hf", 0.2855, 0.0908, 0.828], ["O", 0.3696, 0.499, 0.6936], ["O", 0.2262, 0.3075, 0.9607], ["O", 0.3027, 0.9448, 0.8034], ["Be", 0.5771, 0.3488, 0.7321], ["O", 0.3427, 0.8517, 0.8727], ["Be", 0.2773, 0.5131, 0.8892], ["O", 0.5022, 0.9853, 0.6546], ["Hf", 0.655, 0.264, 0.8177], ["Hf", 0.9606, 0.1729, 0.8168], ["Be", 0.2724, 0.8668, 0.7728], ["O", 0.3221, 0.0066, 0.7], ["O", 0.9369, 0.1611, 0.7037], ["Be", 0.9552, 0.1615, 0.6697], ["O", 0.8221, 0.9114, 0.7276], ["O", 0.9082, 0.5624, 0.8969], ["O", 0.1241, 0.4458, 0.7008], ["Be", 0.3538, 0.9504, 0.9036], ["O", 0.9298, 0.8449, 0.7965], ["O", 0.5899, 0.0758, 0.7912], ["O", 0.8597, 0.7191, 0.6592], ["O", 0.1648, 0.1923, 0.9122], ["O", 0.6732, 0.8324, 0.9592], ["Be", 0.1551, 0.1722, 0.7459], ["O", 0.4882, 0.1108, 0.8983], ["Be", 0.4535, 0.8476, 0.9499], ["Be", 0.7974, 0.0421, 0.7188], ["Be", 0.3248, 0.7315, 0.8972], ["O", 0.1855, 0.8328, 0.9636], ["O", 0.2152, 0.9519, 0.9122], ["O", 0.0295, 0.8733, 0.7024], ["O", 0.3282, 0.2276, 0.8634], ["Hf", 0.3772, 0.4167, 0.7344], ["Be", 0.1772, 0.1553, 0.9454], ["Be", 0.0792, 0.4873, 0.9286], ["Be", 0.0491, 0.9901, 0.7867], ["O", 0.0811, 0.0115, 0.7533], ["O", 0.9445, 0.8542, 0.8972], ["Be", 0.2446, 0.4248, 0.8358], ["O", 0.3884, 0.5288, 0.8263], ["Be", 0.1065, 0.929, 0.8892], ["Hf", 0.8017, 0.6478, 0.8854], ["Be", 0.227, 0.9609, 0.9454], ["O", 0.1686, 0.5833, 0.9002], ["Hf", 0.5127, 0.3046, 0.8831], ["O", 0.6801, 0.3405, 0.6573], ["Be", 0.1283, 0.5261, 0.6724], ["O", 0.1203, 0.1019, 0.8109], ["O", 0.8078, 0.669, 0.7599], ["O", 0.3618, 0.8336, 0.9235], ["Be", 0.6533, 0.0511, 0.6739], ["Be", 0.421, 0.9611, 0.7162], ["Be", 0.5405, 0.3407, 0.6681], ["O", 0.3226, 0.4685, 0.9175], ["Be", 0.5279, 0.5145, 0.6861], ["O", 0.389, 0.1762, 0.6579], ["O", 0.3328, 0.5079, 0.7666], ["O", 0.2844, 0.6362, 0.6582], ["O", 0.4297, 0.6788, 0.8819], ["Be", 0.5387, 0.6291, 0.8923], ["O", 0.3134, 0.2437, 0.7585], ["Hf", 0.4521, 0.6794, 0.7998], ["Be", 0.4153, 0.8037, 0.7492], ["Be", 0.1758, 0.3314, 0.9277], ["O", 0.8048, 0.1838, 0.9589], ["O", 0.9927, 0.6307, 0.7986], ["O", 0.1026, 0.7901, 0.7572], ["O", 0.466, 0.252, 0.8056], ["O", 0.8105, 0.1556, 0.6564], ["Be", 0.9772, 0.6601, 0.8314], ["Hf", 0.4685, 0.7235, 0.6842], ["O", 0.8379, 0.2578, 0.8031], ["O", 0.1438, 0.8905, 0.6538], ["O", 0.6773, 0.3434, 0.8571], ["O", 0.5539, 0.4396, 0.7579], ["Hf", 0.9705, 0.3287, 0.729], ["O", 0.2064, 0.3815, 0.8679], ["Be", 0.1145, 0.6443, 0.7693], ["Be", 0.5241, 0.0951, 0.7628], ["Be", 0.4102, 0.4316, 0.9383], ["O", 0.2823, 0.7214, 0.773], ["Be", 0.7068, 0.5233, 0.7709], ["O", 0.3509, 0.71, 0.9655], ["O", 0.8146, 0.3439, 0.7068], ["O", 0.9703, 0.0157, 0.6599], ["Be", 0.6483, 0.1428, 0.9561], ["O", 0.4901, 0.0852, 0.8409], ["O", 0.7667, 0.1406, 0.7431], ["Be", 0.9054, 0.4728, 0.7858], ["O", 0.5222, 0.538, 0.9602], ["O", 0.5847, 0.5197, 0.8796], ["Be", 0.6838, 0.2059, 0.722], ["O", 0.6128, 0.665, 0.7012], ["O", 0.033, 0.3331, 0.9265], ["O", 0.7477, 0.4325, 0.7895], ["O", 0.8249, 0.0241, 0.7874], ["O", 0.814, 0.712, 0.9573], ["Be", 0.4601, 0.9688, 0.8153], ["O", 0.0796, 0.5616, 0.9571], ["O", 0.0234, 0.0235, 0.9582], ["Hf", 0.7524, 0.8332, 0.7672], ["O", 0.2194, 0.2363, 0.7077], ["O", 0.6775, 0.717, 0.9121], ["O", 0.6027, 0.2545, 0.9607], ["Be", 0.2081, 0.8199, 0.8561], ["Hf", 0.7889, 0.837, 0.6855], ["Be", 0.804, 0.7474, 0.8183], ["O", 0.6242, 0.7809, 0.6527], ["O", 0.0085, 0.4836, 0.7606], ["O", 0.1215, 0.2927, 0.6579], ["O", 0.5886, 0.2321, 0.7454], ["Be", 0.896, 0.197, 0.9313], ["O", 0.1329, 0.3649, 0.8109], ["Be", 0.07, 0.884, 0.7362], ["O", 0.8504, 0.6799, 0.8422], ["O", 0.4654, 0.3315, 0.9244], ["O", 0.4069, 0.9577, 0.7509], ["Be", 0.6531, 0.6763, 0.9493], ["Be", 0.0479, 0.5939, 0.8831], ["Be", 0.4443, 0.3047, 0.7771], ["O", 0.3077, 0.1188, 0.9587], ["O", 0.4012, 0.803, 0.7138], ["O", 0.5529, 0.7932, 0.7606], ["Be", 0.9557, 0.7296, 0.7775], ["O", 0.9814, 0.4867, 0.6586], ["O", 0.165, 0.9354, 0.8568], ["Be", 0.4641, 0.2254, 0.9457], ["Be", 0.2222, 0.2618, 0.8822], ["Be", 0.5308, 0.0489, 0.8717], ["O", 0.5329, 0.9942, 0.9634], ["Hf", 0.1976, 0.0629, 0.6833], ["Be", 0.2186, 0.7153, 0.9535], ["O", 0.6608, 0.7202, 0.806], ["O", 0.681, 0.9449, 0.6927], ["Hf", 0.8531, 0.9028, 0.9317], ["O", 0.5289, 0.3829, 0.7034], ["Be", 0.4807, 0.8281, 0.8609], ["Be", 0.01, 0.7989, 0.6717], ["O", 0.0873, 0.6689, 0.853], ["O", 0.4645, 0.8312, 0.8255], ["Be", 0.4534, 0.0721, 0.6754]]}, "definitions": "The barrier for holes is the channel's valence edge less the insulator's, and that for electrons is the insulator's conduction edge less the channel's. By our own rule, the glass's valence edge passes over one filled level for every 20 anions, which in oxides usually puts it 0.2 to 0.7 eV under the highest, and with nitrogen can put it further. Its conduction edge passes over up to as many empty levels that are spread over fewer than ten atoms.", "run_times": ["r²SCAN and HSE06 on the channel's crystal (4 atoms): 11 s on 16 vCPUs (Intel Xeon).", "melt, quench and vibrations of the glass with PET-MAD, 6 runs (132 atoms): 2,787 to 2,950 s each on 4 vCPUs (AMD EPYC).", "r²SCAN relaxation of the glass in the DFT code, 6 runs (132 atoms): 144 to 952 s each on 16 vCPUs (AMD EPYC, Intel Xeon).", "levels of the glass in the DFT code, once with HSE06 and twice with dielectric-dependent PBE0, 6 runs (132 atoms): 293 to 838 s each on 16 vCPUs (AMD EPYC, Intel Xeon).", "melt and quench of the insulator on the channel with PET-MAD, 10 runs (320 atoms): 1,112 to 2,140 s each on 16 vCPUs (AMD EPYC, Intel Xeon).", "r²SCAN relaxation of the stack in the DFT code, 10 runs (410 atoms): 346 to 1,168 s each on 16 vCPUs (AMD EPYC, Intel Xeon)."]}